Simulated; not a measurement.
{"molecule": "Mo(CO)4(NMe3)", "what": "The cross section and rate for the ionisation of tetracarbonyl(trimethylamine)molybdenum by electrons, with its polarisability, in the gas", "formula": "C7H9MoNO4", "ligands": {"CO": "carbonyl", "NMe3": "trimethylamine"}, "about": "Each species is calculated as one molecule in vacuum, in its lowest form found. Molecules are chosen to fill series, and some have never been made.", "series": ["The ions of M(CO)4(NMe3), in the gas", "The ions of Mo(CO)4L (L neutral), in the gas"], "method": {"structure": "The lowest form found of the neutral, a singlet, from starts that the learned potential OrbMol-v2 proposed. It was relaxed in ωB97X-D3(BJ), in PySCF.", "cross_section": "The binary-encounter-Bethe (BEB) model of Kim and Rudd (Phys. Rev. A 50, 3954), a formula with no fitted constant, on the binding and kinetic energies of Hartree–Fock orbitals from PySCF 2.15.1. Those are in def2-TZVP. The level with the largest share (100%) of the orbital that ωB97X-D3(BJ)'s ion lacks is moved to ωB97M-V's vertical ionisation energy, as is any that lies above that, and the others keep Hartree–Fock's energies, which are often too deep. The rates depend strongly on those levels, so they're rougher than the peak. It's the total over all the ions that a collision gives, but leaves out excitation followed by autoionisation. Orbitals of like energies are listed together. Atoms beyond Ne have that basis uncontracted, and SBKJC core potentials, after Huo and Kim (Chem. Phys. Lett. 319, 576). Ionisation from those cores is left out.", "on_G₀W₀'s_levels": "The same sum, on ωB97X-D3(BJ)'s orbitals in that basis, with their binding energies from PySCF's G₀W₀ (density-fitted, by analytic continuation), and with no level moved. Each estimates a band of the photoelectron spectrum, without spin–orbit coupling, though beyond about 20 eV a real band often breaks up into satellites. Levels that DFT puts deeper than 40 eV only keep DFT's energies, and are marked so. A level's make-up is Löwdin's, in the free atoms' orbitals.", "dipole_and_polarisability": "ωB97M-V without its VV10 term, in PySCF, with all electrons in x2c-TZVPPall and diffuse functions. The polarisability is the electronic part alone, from the dipole in small static fields."}, "checks_against_measurements": ["On 1 measured peak cross section of a transition metal's compound, BEB on Hartree–Fock's levels is off by 0.30 Å² (2.0%), but that is too few to judge. BEB on G₀W₀'s levels is off by 9.7%.", "The rates, and the cross sections away from the peak, aren't checked.", "On 23 measured first photoelectron bands of transition metals' compounds (mostly closed shells), G₀W₀ is off by a mean of 0.25 eV (2.6%) and at most 0.7 eV, which passes the limit of 5% that was set beforehand. Their deeper levels aren't checked.", "On 16 measured polarisabilities (of hydrides, halides, three metallocenes and OsO4), ωB97M-V is off by a mean of 0.31 Å³ (3.6%), which passes the limit of 6% that was set beforehand, as do its trends. It had no case like this one, so this counts as unchecked."], "vertical_ionisation_energy_eV": {"ωB97M-V": 7.24, "PBE0-D3(BJ)": 7.47, "r²SCAN-D4": 7.56, "B2GP-PLYP-D3(BJ)": 7.63}, "Hartree–Fock_orbitals_[binding_eV,kinetic_eV,electrons]": [[7.9, 45.4, 4, "moved to the ionisation energy"], [8.2, 45.3, 2], [12.2, 43.2, 2], [14.9, 37.2, 4], [15.4, 30.0, 2], [15.4, 51.6, 4], [16.0, 50.1, 6], [16.2, 37.2, 4], [16.4, 46.1, 4], [17.1, 50.1, 8], [17.8, 47.4, 2], [18.5, 30.9, 4], [19.3, 30.8, 2], [20.6, 67.6, 4], [21.4, 70.3, 2], [21.8, 62.5, 2], [23.4, 38.5, 2], [27.2, 36.8, 4], [35.0, 46.5, 2], [39.4, 76.6, 4], [40.5, 77.3, 4], [49.4, 49.0, 6], [80.4, 32.5, 2], [308.1, 436.1, 14], [425.3, 601.9, 2], [561.0, 794.4, 8]], "BEB_cross_section_Å²": {"8 eV": 0.337, "10 eV": 1.55, "12 eV": 2.67, "15 eV": 4.21, "20 eV": 8.44, "30 eV": 16.5, "50 eV": 23.7, "70 eV": 25.9, "100 eV": 25.9, "200 eV": 21.5, "500 eV": 13.0, "1000 eV": 8.02}, "its_peak": {"eV": 84, "Å²": 26.2}, "BEB_rate_coefficient_for_Maxwellian_electrons_m³_per_s": {"kT = 2 eV": {"value": 1.6e-15, "with_the_methods'_highest_and_lowest_ionisation_energies": [1.3e-15, 1.6e-15]}, "kT = 3 eV": {"value": 7.9e-15, "with_the_methods'_highest_and_lowest_ionisation_energies": [6.9e-15, 7.9e-15]}, "kT = 5 eV": {"value": 3.8e-14, "with_the_methods'_highest_and_lowest_ionisation_energies": [3.5e-14, 3.8e-14]}, "kT = 10 eV": {"value": 1.7e-13, "with_the_methods'_highest_and_lowest_ionisation_energies": [1.7e-13, 1.7e-13]}}, "on_G₀W₀'s_levels": {"G₀W₀_levels_[binding_eV,kinetic_eV,electrons,make-up]": [[7.3, 48.3, 4, "64% Mo 4d, 22% O 2p"], [7.6, 48.0, 2, "65% Mo 4d, 22% O 2p"], [11.0, 44.8, 2, "54% N 2p, 21% H 1s"], [13.0, 51.0, 2, "34% C 2s, 30% C 2p"], [13.7, 52.6, 4, "32% O 2p, 24% C 2p"], [14.0, 38.5, 4, "48% C 2p, 26% H 1s"], [14.2, 53.9, 4, "64% O 2p, 28% C 2p"], [14.5, 31.4, 2, "56% C 2p, 38% H 1s"], [14.5, 48.3, 4, "50% O 2p, 36% C 2p"], [15.1, 35.7, 4, "52% C 2p, 24% H 1s"], [15.2, 50.7, 8, "54% O 2p, 31% C 2p"], [15.3, 47.0, 2, "48% O 2p, 36% C 2p"], [17.3, 33.2, 6, "46% C 2p, 21% H 1s"], [17.5, 65.5, 4, "45% O 2p, 20% C 2s"], [18.2, 70.5, 2, "57% O 2p, 21% O 2s"], [18.5, 58.0, 2, "33% O 2p, 26% C 2s"], [21.0, 39.5, 2, "36% H 1s, 24% C 2s"], [24.1, 37.9, 4, "46% C 2s, 30% H 1s"], [29.9, 47.3, 2, "43% N 2s, 25% C 2s"], [33.0, 77.8, 4, "58% O 2s"], [33.9, 78.4, 4, "58% O 2s"], [44.0, 49.2, 6, "96% Mo 4p", "DFT's"], [71.0, 32.9, 2, "93% Mo 4s", "DFT's"], [281.8, 435.4, 14, "99% C 1s", "DFT's"], [394.2, 601.5, 2, "100% N 1s", "DFT's"], [524.3, 793.7, 8, "100% O 1s", "DFT's"]], "BEB_cross_section_Å²": {"8 eV": 0.361, "10 eV": 1.61, "12 eV": 2.82, "15 eV": 4.86, "20 eV": 10.9, "30 eV": 20.0, "50 eV": 28.0, "70 eV": 30.2, "100 eV": 29.9, "200 eV": 24.5, "500 eV": 14.7, "1000 eV": 9.03}, "its_peak": {"eV": 80, "Å²": 30.4}, "BEB_rate_coefficient_for_Maxwellian_electrons_m³_per_s": {"kT = 2 eV": 1.7e-15, "kT = 3 eV": 9.1e-15, "kT = 5 eV": 4.5e-14, "kT = 10 eV": 2.1e-13}, "agreement": "Its first level, at 7.26 eV, is within 1% of ωB97M-V's vertical ionisation energy without its spin–orbit shift. Its peak is 16% above that on Hartree–Fock's levels, and its rate at kT = 3 eV is 14% above theirs."}, "in_ωB97M-V": {"dipole_moment_D": 7.97, "mean_polarisability_Å³": 22.8}, "atoms_in_ωB97X-D3(BJ)_Å": "Mo 0.000 0.000 0.000; C -0.103 1.242 -1.614; O -0.095 1.847 -2.588; C 1.826 -0.330 -0.496; O 2.934 -0.513 -0.779; C -0.536 -1.436 -1.233; O -0.851 -2.279 -1.956; C 0.229 -1.469 1.395; O 0.422 -2.366 2.084; C 0.819 1.368 2.775; N 0.108 1.727 1.536; C 0.690 2.964 0.990; C -1.326 1.911 1.807; H 0.792 2.202 3.501; H 1.864 1.130 2.535; H 0.355 0.483 3.229; H 1.732 2.775 0.698; H 0.131 3.279 0.100; H 0.662 3.777 1.740; H -1.509 2.707 2.551; H -1.843 2.184 0.874; H -1.749 0.972 2.196", "run_times": ["ωB97X-D3(BJ) relaxations of a neutral species, with its vibrations, and its single points in four functionals and with spin–orbit coupling, and its ions at that structure, its Hartree–Fock orbitals and its dipole in small fields, in PySCF (22 atoms): 2,325 s on 16 vCPUs (AMD EPYC).", "ωB97X-D3(BJ) single points of a neutral and its cation, with the neutral's Hartree–Fock orbitals and G0W0 levels, in PySCF (22 atoms): 407 s on 16 vCPUs (AMD EPYC)."]}